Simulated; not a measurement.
{"formula": "KCaVBr6", "space_group": "C2/c", "property": "magnetic ground state among collinear orders", "method": {"name": "r²SCAN+U+rVV10 (U = 1 eV on V)", "program": "dft", "known_error": "On oxides and halides with a U in our tests, it told rightly whether a magnet has a net moment or is an antiferromagnet in 158 of 184, missed measured ordered moments by 0.3 μB on average, and gave an order to 10 of 11 that really have none. Its competing phases and elements may have used any of our builds. Put on one zero, their energies agreed within 0.13 meV per atom in nine of ten, but about one magnetic run in fifty ended in another state."}, "notes": ["The moments are spins alone, and a site's is that within a sphere whose radius is about 0.4 of its atom's shortest bond.", "The crystal's structure is within 0.1 Å of space group P-31c.", "In our tests on five chlorides and bromides, the gap in r²SCAN with a U was up to 1.5 eV too narrow.", "With a U, an order of the d orbitals can distort a crystal far more than it really does."], "caution": "Some of these results are doubtful; see the notes after them.", "structure": {"cell": {"a": 7.054, "b": 12.35, "c": 13.496, "beta": 90.08}, "sites": [["K", "4a", 0, 0, 0], ["Ca", "4e", 0, 0.3354, 0.25], ["V", "4e", 0, 0.6676, 0.25], ["Br", "8f", 0.1276, 0.4825, 0.8636], ["Br", "8f", 0.1583, 0.192, 0.8625], ["Br", "8f", 0.2064, 0.1759, 0.3614]], "relaxed_in": "r²SCAN+U+rVV10 (U = 1 eV on V)", "starting_structure": "a calculated one from the Alexandria database"}, "values": {"magnetic_order": "ferromagnetic", "kind_of_order_is_decided_in_this_method": false, "net_moment_μB_per_formula_unit": 2.0, "magnetisation_T": 0.079, "site_moments_μB": {"V": 1.86}, "list_of_orders": [{"order": "parallel spins", "energy_meV_per_magnetic_atom": 0}, {"order": "spins opposed in all of the V–V pairs at 7.05 Å, half at 7.11 Å and half at 7.88 Å", "energy_meV_per_magnetic_atom": 0.1}, {"order": "spins opposed in all of the V–V pairs at 7.05 Å, half at 7.11 Å and all at 7.88 Å", "energy_meV_per_magnetic_atom": 0.1}, {"order": "spins opposed in none of the V–V pairs at 7.05 Å, all at 7.11 Å and none at 7.88 Å", "energy_meV_per_magnetic_atom": 0.1}]}, "ground_state": {"method": "r²SCAN+U+rVV10", "program": "dft", "energy_above_hull_meV_per_atom": 39}, "notes_on_the_results": {"notes": ["By their coarse meshes of k-points, the list's energies can be several meV off.", "The crystal's relaxation began in space group P-31c with 18 atoms in the primitive cell, and didn't keep that symmetry.", "The magnetic order is undecided, since the lowest states are too close to rank with confidence. One of them has opposed spins and no net moment, and the values are for another. The spins lie 7.1 Å or more apart and hardly couple, so they would be paramagnetic at all but the lowest temperatures.", "This is the lowest state found from ten collinear starts. The list's distances and energies, per V, are from rougher runs with fewer k-points, on the structure relaxed from parallel spins. The gap depends on the order: in r²SCAN+U+rVV10 and on the same k-points, another state, with opposed spins and no net moment, has a gap that is 0.07 eV wider. The list leaves out further states, from +0.1 up.", "The electrons with a U may settle in several states, and this is the lowest that a search found in this cell. The orbitals with a U have less symmetry than the starting structure, and the atoms were free to follow."]}}